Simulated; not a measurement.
{"formula": "TiInBi", "space_group": "Ima2", "property": "orbital make-up of the electronic states", "method": {"name": "r²SCAN, with Löwdin's projections of the states", "program": "our DFT code", "known_error": "In our tests on 61 crystals, our DFT code and VASP agreed within 0.05 eV on a centre and 1 point on a share nine times in ten, but another choice of orbitals often changes a share by 10 to 60% of itself, and typically moves a centre by 0.1 eV, or by 0.3 for an early metal's d and 0.7 for a metal's p."}, "notes": ["Our DFT code projects the states on free atoms' orbitals, made orthogonal by Löwdin's method, and our own script averages over energy, so counts and shares are approximate.", "A shell's centre is the mean energy of the middle 80% of its filled states, over all its element's atoms, and its marks are the means around their 10% and 90% points. Its count includes its share of the bonds, so a formally empty shell has one too.", "Energies are from the Fermi level, and states are counted down to −17 eV. A shell may have gaps between its marks, so its centre is a mean and needn't be a level. Weight in a distant band can pull a mark far out, and the centre too.", "Densities of states are of both spins, and are converged to about 5%, except beside narrow peaks and in dips. Those at the Fermi level are averaged over about 0.1 eV, so beside a steep edge they take in its tail.", "The rest of the states lies in shells that aren't named, such as most elements' outer s, or in no orbital, as between the atoms. Most metals' empty p shells aren't projected on, so their neighbours' counts and shares take in part of that weight.", "These states are calculated without spin–orbit coupling, which would split Bi 6p and In 5p.", "The remaining notes are on the crystal's structure and ground state.", "r²SCAN can give a metal moments that are too large, or that the real one lacks, and can choose the wrong order."], "structure": {"cell": {"a": 5.662, "b": 7.12, "c": 7.088}, "sites": [["Ti", "4a", 0, 0, 0], ["In", "4b", 0.25, 0.1748, 0.3241], ["Bi", "4b", 0.25, 0.6644, 0.1619]], "relaxed_in": "r²SCAN", "starting_structure": "a calculated one from the Alexandria database"}, "values": {"filled_shells": {"Ti 3d": {"electrons_per_atom": 2.9, "centre_eV": -1.41, "lower_mark_eV": -4.0, "upper_mark_eV": -0.3}, "In 5s": {"electrons_per_atom": 1.4, "centre_eV": -5.04, "lower_mark_eV": -7.0, "upper_mark_eV": -1.8}, "In 5p": {"electrons_per_atom": 2.0, "centre_eV": null, "lower_mark_eV": null, "upper_mark_eV": -0.4}, "Bi 6s": {"electrons_per_atom": 1.7, "centre_eV": -10.95, "lower_mark_eV": -12.0, "upper_mark_eV": -6.2}, "Bi 6p": {"electrons_per_atom": 3.3, "centre_eV": -2.82, "lower_mark_eV": -5.9, "upper_mark_eV": -0.7}}, "states_at_the_fermi_level_per_eV_per_atom": 0.66, "mean_states_per_eV_per_atom_in_ranges_from_the_fermi_level": {"−1.5 to 0 eV": 0.75, "−0.3 to 0 eV": 0.72, "0 to 0.3 eV": 0.62, "0 to 1.5 eV": 0.77}, "shares_at_the_fermi_level_percent": {"Ti 3d": 54, "Bi 6p": 24, "In 5p": 14, "In 5s": 3, "Bi 6s": 1, "the rest": 3}, "states_at_the_fermi_level_per_eV_per_atom_of_its_element": {"Ti 3d": 1.06, "In 5s": 0.05, "In 5p": 0.28, "Bi 6s": 0.028, "Bi 6p": 0.48}}, "ground_state": {"method": "r²SCAN", "program": "our DFT code", "energy_above_hull_meV_per_atom": 107, "magnetic_order": "antiferromagnetic"}, "notes_on_the_results": {"notes": ["Part of In 5p lies far down, among the s bands, which pull its lower mark down to −9.1 eV, and can pull its centre too, which comes out at −2.63 eV, so neither is given as a value.", "Within 1.5 eV of the Fermi level the density of states, per eV and atom and averaged over about 0.1 eV, is highest (0.93) at +0.90 eV. Within 1.5 eV of the Fermi level it is lowest (0.59) at +0.20 eV."]}, "run_times": {"this_property": ["Our DFT code, r²SCAN single point with density of states (12 atoms, 175 k-points, 1,080-point k-mesh for the density of states, spin-polarised): 16 min on 16 vCPUs (Intel Xeon)."]}}